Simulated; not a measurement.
{"formula": "Cs2BaTa2O7", "space_group": "I4/mmm", "property": "orbital make-up of the electronic states", "method": {"name": "r²SCAN, with Löwdin's projections of the states", "program": "our DFT code", "known_error": "In our tests on 61 crystals, our DFT code and VASP agreed within 0.05 eV on a centre and 1 point on a share nine times in ten, but another choice of orbitals often changes a share by 10 to 60% of itself, and typically moves a centre by 0.1 eV, or by 0.3 for an early metal's d and 0.7 for a metal's p."}, "notes": ["Our DFT code projects the states on free atoms' orbitals, made orthogonal by Löwdin's method, and our own script averages over energy, so counts and shares are approximate.", "A shell's centre is the mean energy of the middle 80% of its filled states, over all its element's atoms, and its marks are the means around their 10% and 90% points. Its count includes its share of the bonds, so a formally empty shell has one too.", "What a shell has below the lowest energy that is counted, as in the 2s bands of N, O and F, is left out, so its count can be short.", "Energies are from the valence-band top, and states are counted down to −12 eV, or −17 for Cs 5p and Ba 5p. A shell may have gaps between its marks, so its centre is a mean and needn't be a level. Weight in a distant band can pull a mark far out, and the centre too.", "The shares of the highest filled and the lowest empty state are means over any states that are degenerate with them. Those within 0.3 eV can differ, since a flatter band nearby can outweigh that state.", "The rest of the states lies in shells that aren't named, such as most elements' outer s, or in no orbital, as between the atoms. Most metals' empty p shells aren't projected on, so their neighbours' counts and shares take in part of that weight.", "The empty d shell of Ba is projected on for the shares, and not for the counts.", "The empty d shell of Cs isn't projected on, so the other atoms' shares take in part of that weight.", "The d shell of Ba is wide enough to take in part of the neighbours' states, so its weight in the filled states can be too high.", "These states are calculated without spin–orbit coupling, which would split Ba 5p, Cs 5p and Ta 5d.", "The remaining notes are on the crystal's structure and ground state.", "The gap in r²SCAN is typically 20 to 30% too narrow, by our tests."], "values": {"filled_shells": {"Cs 5p": {"electrons_per_atom": 5.9, "centre_eV": -7.09, "lower_mark_eV": -7.7, "upper_mark_eV": -5.9}, "Ba 5p": {"electrons_per_atom": 5.9, "centre_eV": -10.12, "lower_mark_eV": -10.4, "upper_mark_eV": -8.2}, "Ta 5d": {"electrons_per_atom": 2.4, "centre_eV": -3.38, "lower_mark_eV": -5.5, "upper_mark_eV": -1.9}, "O 2p": {"electrons_per_atom": 5.0, "centre_eV": -2.03, "lower_mark_eV": -4.4, "upper_mark_eV": -0.5}}, "shares_within_0.3_eV_of_the_valence_band_top_percent": {"O 2p": 97, "Ba 5d": 1, "the rest": 2}, "shares_within_0.3_eV_of_the_conduction_band_bottom_percent": {"Ta 5d": 94, "O 2p": 3, "Ba 5d": 2, "the rest": 1}, "shares_of_the_highest_filled_state_percent": {"O 2p": 97, "the rest": 2}, "shares_of_the_lowest_empty_state_percent": {"Ta 5d": 96, "Ba 5d": 3}}, "structure": {"cell": {"a": 4.05, "c": 24.194}, "sites": [["Cs", "4e", 0, 0, 0.1914], ["Ba", "2a", 0, 0, 0], ["Ta", "4e", 0, 0, 0.4113], ["O", "2b", 0, 0, 0.5], ["O", "4e", 0, 0, 0.3351], ["O", "8g", 0, 0.5, 0.0824]], "relaxed_in": "r²SCAN", "starting_structure": "a calculated one from the Alexandria database"}, "ground_state": {"method": "r²SCAN", "program": "our DFT code", "energy_above_hull_meV_per_atom": 0, "magnetic_order": "none"}, "notes_on_the_results": {"notes": ["The highest energy at which Cs 5p holds most of the states is −6.48 eV, and the next band begins 1.00 eV above that. The highest energy at which Ba 5p holds most of the states is −9.88 eV, and the next band begins 1.85 eV above that."]}, "run_times": {"this_property": ["Our DFT code, r²SCAN single point with density of states, 2 runs (12 atoms, 7×7×7 k-mesh, 14×14×14 k-mesh for the density of states): 12 to 35 s each on 16 vCPUs.", "Of these, the runs added for the analysis of the shells (methods run: r²SCAN) used 3.2 vCPU-minutes.", "Of these, the runs added for the analysis of the band edges (methods run: r²SCAN) used 9.3 vCPU-minutes.", "A calculation may also rest on runs that weren't added for it."]}}